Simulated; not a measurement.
{"material": "amorphous Ni₆₁Si₃₃Ta₆", "nominal_atomic_percent": {"Ni": 61.0, "Si": 33.0, "Ta": 6.0}, "how_its_cells_were_made": "The learned potential PET-MAD-S 1.6 cooled 6 melts of about 100 atoms (starting temperature 1700 to 1900 K) at 18 to 20 K/ps, with its pressure corrected to DFT's, to 45% of their starting temperature, and then to 300 K in a few ps. VASP, in r²SCAN at one k-point, without spin, then relaxed each glass's atoms and volume at 0 K. So fast a quench leaves more disorder than a real glass has, and the composition may really crystallise or unmix.", "cell": "Number 5 of 6. One cell's values scatter about the glass's.", "atoms_in_the_cell": {"Ni": 61, "Si": 33, "Ta": 6}, "structure": {"method": "A learned potential's quench, relaxed in r²SCAN by VASP.", "cubic_cell_side_angstrom": 10.423, "positions_angstrom": {"Ni": [[4.8, 0.32, 5.59], [2.02, 2.84, 3.05], [0.67, 9.04, 4.4], [2.9, 9.59, 10.01], [10.1, 2.91, 3.86], [8.79, 6.35, 9.87], [6.26, 1.9, 10.18], [0.63, 5.21, 4.17], [5.86, 0.97, 7.94], [4.27, 4.43, 6.44], [1.96, 7.55, 0.71], [0.06, 1.79, 6.77], [9.95, 4.04, 6.15], [1.36, 2.6, 10.2], [2.23, 5.43, 2.26], [5.79, 1.78, 3.7], [9.55, 9.44, 8.64], [9.63, 3.92, 10.08], [9.21, 7.15, 3.77], [8.34, 0.59, 7.03], [7.1, 5.47, 8.12], [10.4, 1.68, 1.69], [4.58, 1.86, 1.57], [1.88, 8.3, 6.54], [6.16, 6.4, 10.09], [0.56, 9.41, 1.83], [5.71, 5.38, 1.9], [7.47, 8.53, 9.93], [5.49, 3.45, 8.31], [8.62, 6.27, 6.18], [3.95, 6.97, 6.51], [9.13, 10.29, 0.55], [2.76, 9.01, 2.85], [10.11, 6.04, 1.53], [3.02, 4.0, 8.8], [3.64, 2.55, 5.01], [5.91, 8.08, 1.46], [8.23, 1.7, 2.98], [8.56, 4.06, 2.06], [2.17, 0.5, 5.68], [7.26, 4.2, 10.38], [5.45, 9.9, 9.8], [6.09, 2.36, 6.04], [9.69, 0.58, 4.84], [7.4, 4.29, 5.97], [5.8, 7.81, 8.02], [1.77, 0.69, 8.22], [7.0, 6.05, 4.08], [10.37, 7.24, 7.91], [2.38, 0.84, 1.54], [5.14, 9.51, 3.37], [4.23, 3.84, 2.86], [2.79, 7.13, 8.7], [8.76, 8.73, 5.95], [9.81, 1.49, 9.14], [2.38, 6.98, 4.45], [7.24, 10.37, 4.57], [5.8, 8.2, 5.35], [3.7, 5.78, 0.22], [4.61, 6.07, 4.2], [8.52, 8.22, 1.64]], "Si": [[0.94, 7.37, 2.81], [0.2, 7.09, 5.53], [1.4, 2.89, 5.36], [1.33, 8.85, 8.65], [3.63, 0.86, 3.55], [4.5, 7.88, 10.0], [0.44, 3.91, 1.75], [7.65, 0.3, 9.26], [8.31, 2.26, 5.35], [5.06, 3.96, 0.05], [8.42, 2.15, 0.53], [8.82, 4.78, 4.21], [8.08, 7.66, 7.93], [2.87, 4.69, 4.5], [0.7, 3.34, 8.21], [6.5, 3.01, 1.98], [0.18, 9.95, 6.63], [7.73, 6.16, 1.52], [6.62, 9.65, 6.76], [3.95, 7.07, 2.23], [0.9, 0.33, 10.36], [3.87, 1.95, 7.13], [6.06, 6.13, 6.2], [1.08, 0.71, 3.47], [4.26, 9.95, 1.35], [3.55, 8.84, 5.01], [2.89, 3.62, 0.95], [7.13, 8.29, 3.5], [10.17, 8.06, 0.02], [9.11, 9.86, 3.08], [4.64, 5.67, 8.38], [9.47, 5.16, 8.05], [5.69, 4.01, 4.53]], "Ta": [[3.76, 1.58, 9.67], [3.9, 9.55, 7.62], [6.85, 0.13, 1.65], [7.94, 2.89, 8.1], [1.14, 5.52, 9.82], [1.82, 5.46, 6.84]]}}, "density": {"method": "The volume that VASP's r²SCAN gave after the learned potential's quench.", "known_error": "Against 31 measured amorphous metals it was 3% high on average, and its root-mean-square error in a change was 9%.", "g_per_cm3": 8.2}, "resistivity": {"method": "Calculated by the Kubo–Greenwood formula, in r²SCAN without spin, by our plane-wave PAW DFT code, at 500 eV on a shifted 3×3×3 mesh. The formula's delta function is broadened to a half-width of 0.1 eV at 1/e of its height. The conductivity is averaged over the axes. The structure is VASP's relaxed one, with no thermal motion, so the temperature enters only by the Fermi function. Spin–orbit coupling, localisation beyond the cell, and a real sample's impurities, voids and surfaces are left out.", "known_error": "It narrowly missed our bar on 93 measured amorphous metals with under 40% of Mn, Fe and Co. It was about 10% low on average, and the root-mean-square error of the logarithm was 26% (32% among films), against 53% for one constant. By a split made afterwards, the 71 that are based on transition metals give 21% against 28%, with 83% of clearly different pairs in the right order, where our bar is 85%. All ten that measure over 300 µΩ cm came out at 0.4 to 0.7 of that. Only one of the 93 held nitrogen, and none was a boride or phosphide of an early transition metal.", "at_300_k_microohm_cm": 196.0, "at_other_broadenings_microohm_cm": {"0.05 eV": 198.0, "0.2 eV": 192.0, "0.4 eV": 184.0}, "notes_on_the_results": {"cautions": ["Among the checked alloys that were calculated at 100 to 200 µΩ cm, one constant did as well as this method (22%), so a small difference from another such alloy may not be real."]}}, "density_of_states": {"method": "Our sums over the same levels, in r²SCAN without spin, by our plane-wave PAW DFT code, each broadened by exp(−x²/s²) with s = 0.15 eV, and counting both spins.", "known_error": "It wasn't checked against measurements. A measured Sommerfeld coefficient is larger than the bare one, by the electrons' coupling to vibrations and spins.", "at_the_fermi_level_per_ev_and_atom": 0.46}, "run_times": ["r²SCAN ground state and Kubo–Greenwood sums in our DFT code (100 atoms): 163 s on 16 vCPUs (AMD EPYC)."]}